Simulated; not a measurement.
{"formula": "NaTlWS4", "space_group": "P2_1/m", "property": "refractive index and optical absorption", "method": {"name": "r²SCAN+rVV10 by independent particles, moved to HSE06's gap, without excitons, local fields, phonons or spin–orbit coupling", "program": "dft", "known_error": "In our tests on 54 crystals with direct gaps over 1.2 eV, it missed the refractive index measured below the gap by 3% on average, while Abbe numbers were about a quarter too high, and absorption near the edge was often only half the measured."}, "notes": ["If p, d or f levels of Tl and W form a band edge, spin–orbit coupling mixes them, which can brighten a weak or forbidden transition, though not one that parity forbids, and can shrink the spread between polarisations.", "The onsets share the error of HSE06's gap. In our tests on 150 semiconductors to which it gave 1 to 4 eV, HSE06 missed the measured gap by 0.3 eV on average, and was up to about 1 eV too narrow in ionic ones.", "The remaining notes are on the crystal's structure and ground state.", "The gap in r²SCAN+rVV10 is typically 20 to 30% too narrow, by our tests."], "structure": {"cell": {"a": 6.64, "b": 6.821, "c": 8.571, "beta": 107.85}, "sites": [["Na", "2e", 0.2326, 0.25, 0.0481], ["Tl", "2e", 0.2643, 0.25, 0.567], ["W", "2e", 0.7889, 0.25, 0.185], ["S", "2e", 0.59, 0.25, 0.3481], ["S", "2e", 0.6018, 0.25, 0.927], ["S", "4f", -0.0002, 0.006, 0.7606]], "relaxed_in": "r²SCAN+rVV10", "starting_structure": "a calculated one from the Alexandria database"}, "values": {"refractive_index_at_long_wavelengths": 2.46, "electronic_permittivity": 6.06, "refractive_index_at_589_nm": 2.7, "refractive_index_at_589_nm_by_polarisation": {"at 7° from a": 2.62, "along b": 2.73, "nearly perpendicular to the ab plane": 2.75}, "birefringence_at_long_wavelengths": 0.092, "birefringence_at_589_nm": 0.135, "abbe_number": null, "onset_of_direct_absorption_at_1_per_μm_eV": 2.9, "onset_above_band_gap_eV": 0.29, "onset_of_direct_absorption_at_10_per_μm_eV": 3.0, "direct_absorption_at_589_nm_per_μm": 0, "efficiency_of_an_ideal_solar_cell_0.5_μm_thick_by_direct_absorption_percent": 5.4}, "ground_state": {"method": "r²SCAN+rVV10", "program": "dft", "energy_above_hull_meV_per_atom": 25, "magnetic_order": "none"}, "notes_on_the_results": {"notes": ["Every transition is moved up by 0.57 eV, which makes the least direct gap 2.67 eV, as in HSE06. The band gap in HSE06 is 2.61 eV, and without phonons nothing is absorbed between the two.", "The transition across r²SCAN+rVV10's least direct gap, at Γ, is forbidden or nearly so: its Kane energy 2|p|²/m is under 0.01 eV. The first transition at that point whose mean Kane energy is 1 eV or more lies 0.25 eV higher.", "Some polarisation reaches 1 per μm at 2.87 eV, and at 2.98 eV all of them do, a spread of 0.11 eV. The first polarisation lies along b and the last nearly perpendicular to the bc plane, 90° apart.", "Up to 10 eV, the mean ε₂, smoothed by 0.1 eV, has peaks of 7.4 at 3.4 eV, 7.7 at 4.7 eV and 7.6 at 6.7 eV.", "The mean index rises by 0.2621 from 656 to 486 nm, for an Abbe number of 6.5, which doesn't count, since the crystal absorbs at or near those wavelengths.", "Sunlight (AM1.5G) offers 5.0 mA/cm² above the band gap of 2.61 eV, of which a film 500 nm thick on a mirror, with no reflection at its front, absorbs 2.6 by direct transitions. With only the radiative loss of a perfect absorber with that gap, a film's efficiency would be 5.4%."]}, "run_times": {"this_property": ["HSE06 single point with band energies (14 atoms, 24 k-points, bands at 7 k-points): 28 s on 16 vCPUs (Intel Xeon).", "r²SCAN+rVV10 single point with independent-particle optics (14 atoms, 48 k-points, 24-point k-mesh for the optics, 137 bands, k·p interpolation between the k-points): 2.2 min on 4 vCPUs (Intel Xeon).", "r²SCAN+rVV10 single point with independent-particle optics (14 atoms, 48 k-points, 1 k-point for the optics, 36 empty bands): 66 s on 4 vCPUs (Intel Xeon).", "Together these used 21 vCPU-minutes."]}}